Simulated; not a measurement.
{"formula": "Mg2ScNbN4", "space_group": "P2/m", "property": "elastic stiffness", "method": {"name": "r²SCAN, from the stresses under strains of about 1% with the atoms relaxed, at 0 K", "program": "dft", "known_error": "In our tests of r²SCAN on semiconductors and insulators without moments, the bulk modulus was typically 6% from the measured one (167 crystals), and the shear modulus 4%, mostly too high (57)."}, "notes": ["The constants are the independent ones, in Voigt's notation, with x along a and y in the plane of a and b.", "The first three moduli are a polycrystal's, as Hill's means of Reuss's and Voigt's bounds, and they give the sound speeds and the Debye temperature. The hydrostatic bulk modulus is a single crystal's, in the limit of zero pressure. The minimum conductivity is Cahill's estimate of what vibrations alone would carry in the same solid fully disordered, at high temperature, and isn't the crystal's.", "An elastically stable crystal can still have unstable vibrations."], "values": {"bulk_modulus_GPa": 198, "shear_modulus_GPa": 147, "young_modulus_GPa": 353, "poisson_ratio": 0.2, "elastically_stable": true, "elastic_constants_GPa": {"C11": 377, "C12": 89.6, "C13": 81.8, "C22": 461, "C23": 78.0, "C33": 455, "C44": 153, "C55": 121, "C66": 141, "C15": 24.9, "C25": -26.5, "C35": -31.1, "C46": -42.0}, "density_g_per_cm3": 4.71, "hydrostatic_bulk_modulus_GPa": 197, "bulk_modulus_bounds_GPa": [197, 199], "shear_modulus_bounds_GPa": [141, 153], "universal_anisotropy_index": 0.43, "bulk_over_shear_modulus": 1.35, "young_moduli_along_x_y_z_GPa": [340, 425, 420], "linear_compressibilities_along_x_y_z_per_TPa": [1.91, 1.55, 1.62], "longitudinal_sound_speed_km_per_s": 9.14, "transverse_sound_speed_km_per_s": 5.58, "mean_sound_speed_km_per_s": 6.16, "debye_temperature_K": 833, "minimum_lattice_thermal_conductivity_W_per_m_K": 2.3}, "structure": {"cell": {"a": 5.357, "b": 3.126, "c": 5.408, "beta": 109.3}, "sites": [["Mg", "1a", 0, 0, 0], ["Mg", "1f", 0, 0.5, 0.5], ["Sc", "1e", 0.5, 0.5, 0], ["Nb", "1g", 0.5, 0, 0.5], ["N", "2m", 0.2645, 0, 0.7416], ["N", "2n", 0.2653, 0.5, 0.265]], "relaxed_in": "r²SCAN", "starting_structure": "a calculated one from the Alexandria database"}, "ground_state": {"method": "r²SCAN", "program": "dft", "energy_above_hull_meV_per_atom": 33, "magnetic_order": "none"}, "notes_on_the_results": {"notes": ["The remaining notes are on the crystal's structure and ground state.", "At its size, the gap in r²SCAN is typically 20 to 40% too narrow, by our tests, and can be under half the real one."]}, "run_times": {"this_property": ["r²SCAN relaxation in a fixed cell for the elastic constants, 8 runs (8 atoms, 616 k-points, 3 steps): 11 to 20 s each on 16 vCPUs (AMD EPYC), summing to 2.0 min."]}}